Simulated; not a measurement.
{"formula": "Zn2P2S6", "space_group": "C2/m", "property": "formation and cohesive energy", "units": {"formation energy": "eV per atom", "cohesive energy": "eV per atom"}, "notes": ["These energies are for 0 K, without zero-point motion, and without spin–orbit coupling unless their method names it.", "The starting structure is a calculated one from the Materials Project, with 10 atoms in the primitive cell.", "A method without structure_from relaxed the crystal itself. Its time sums all of its runs on this crystal, with any search of magnetic orders. A method with structure_from starts from that ground state, whose runs its time leaves out, and so does one with relaxed_again_from, which then relaxes the crystal by its own method. Runs on elements and free atoms, which many crystals share, are mostly left out too. Machines differ, so like runs' times can differ severalfold. K-points are counted before symmetry."], "calculated": {"the local density approximation": [{"method": "LDA", "program": "our DFT code", "notes": ["Its PAW files were made for PBE, and in tests two programs' LDA formation energies typically differed by 0.01 eV per atom, and by 0.02 in oxides."], "values": {"formation energy": -0.45}, "vCPU_hours": 0.08, "longest_run": "Our DFT code, LDA relaxation (10 atoms, 48 k-points, 9 steps): 18 s on 4 vCPUs (AMD EPYC)"}], "GGAs": [{"method": "BLYP", "program": "our DFT code", "caution": "Some of these results are doubtful; see the notes after them.", "values": {"formation energy": -0.38}, "vCPU_hours": 0.15, "longest_run": "Our DFT code, BLYP relaxation (10 atoms, 48 k-points, 29 steps): 61 s on 4 vCPUs (Intel Xeon)", "notes_on_the_results": {"notes": ["Its relaxation moved far from the starting structure, so its bonding may differ from the real crystal's.", "Its layers, chains or molecules are all but unbound in this functional, so its volume probably depends on where the relaxation stopped."]}}, {"method": "PBE", "program": "VASP 6.6.1", "values": {"formation energy": -0.414}}, {"method": "PBE", "program": "our DFT code", "values": {"formation energy": -0.415}, "vCPU_hours": 0.086, "longest_run": "Our DFT code, PBE relaxation (10 atoms, 48 k-points, 13 steps): 24 s on 4 vCPUs (AMD EPYC)"}, {"method": "PBEsol", "program": "our DFT code", "values": {"formation energy": -0.44}, "vCPU_hours": 0.083, "longest_run": "Our DFT code, PBEsol single point (10 atoms, 48 k-points, spin-polarised): 12 s on 4 vCPUs (AMD EPYC)"}, {"method": "PBEsol", "program": "VASP 6.6.1", "values": {"formation energy": -0.439}}, {"method": "revPBE", "program": "our DFT code", "caution": "Some of these results are doubtful; see the notes after them.", "values": {"formation energy": -0.375}, "vCPU_hours": 0.11, "longest_run": "Our DFT code, revPBE relaxation (10 atoms, 48 k-points, 23 steps): 46 s on 4 vCPUs (Intel Xeon)", "notes_on_the_results": {"notes": ["Its relaxation moved far from the starting structure, so its bonding may differ from the real crystal's.", "Its layers, chains or molecules are all but unbound in this functional, so its volume probably depends on where the relaxation stopped."]}}, {"method": "RPBE", "program": "our DFT code", "values": {"formation energy": -0.371}, "vCPU_hours": 0.096, "longest_run": "Our DFT code, RPBE relaxation (10 atoms, 48 k-points, 13 steps): 35 s on 4 vCPUs (AMD EPYC)"}], "GGAs with dispersion forces": [{"method": "BEEF-vdW", "program": "VASP 6.6.1", "values": {"formation energy": -0.42}}, {"method": "optB86b-vdW", "program": "VASP 6.6.1", "values": {"formation energy": -0.449}}, {"method": "optB88-vdW", "program": "VASP 6.6.1", "values": {"formation energy": -0.452}}, {"method": "PBE+D3", "program": "our DFT code", "values": {"formation energy": -0.445}, "vCPU_hours": 0.09, "longest_run": "Our DFT code, PBE+D3 relaxation (10 atoms, 48 k-points, 9 steps): 16 s on 4 vCPUs (Intel Xeon)"}, {"method": "rev-vdW-DF2", "program": "VASP 6.6.1", "values": {"formation energy": -0.447}}, {"method": "revPBE+D3", "program": "our DFT code", "values": {"formation energy": -0.458}, "vCPU_hours": 0.094, "longest_run": "Our DFT code, revPBE+D3 relaxation (10 atoms, 48 k-points, 9 steps): 10 s on 4 vCPUs (AMD EPYC)"}, {"method": "rVV10", "program": "VASP 6.6.1", "values": {"formation energy": -0.43}}, {"method": "vdW-DF-cx", "program": "VASP 6.6.1", "values": {"formation energy": -0.449}}, {"method": "vdW-DF2", "program": "VASP 6.6.1", "values": {"formation energy": -0.416}}, {"method": "vdW-DF3-opt2", "program": "VASP 6.6.1", "values": {"formation energy": -0.449}}], "meta-GGAs": [{"method": "LAK", "program": "VASP 6.6.1", "values": {"formation energy": -0.544}}, {"method": "MS2", "program": "VASP 6.6.1", "values": {"formation energy": -0.447}}, {"method": "OFR2", "program": "VASP 6.6.1", "notes": ["In our tests this functional took one or more elements, which it isn't run on, to energies that seem too low by over 0.1 eV per atom. A compound could do the same."], "values": {"formation energy": -0.455}}, {"method": "revTPSS", "program": "VASP 6.6.1", "notes": ["In our tests this functional took one or more elements, which it isn't run on, to energies that seem too low by over 0.1 eV per atom. A compound could do the same."], "values": {"formation energy": -0.419}}, {"method": "r²SCAN", "program": "our DFT code", "values": {"formation energy": -0.523, "cohesive energy": 3.27}, "vCPU_hours": 0.079, "longest_run": "Our DFT code, r²SCAN relaxation (10 atoms, 48 k-points, 9 steps): 12 s on 4 vCPUs (AMD EPYC)"}, {"method": "r²SCAN", "program": "VASP 6.6.1", "values": {"formation energy": -0.522, "cohesive energy": 3.25}}, {"method": "r²SCAN", "program": "ABINIT 10.8.3", "values": {"formation energy": -0.518}}, {"method": "r²SCAN+D3", "program": "our DFT code", "values": {"formation energy": -0.53}, "vCPU_hours": 0.09, "longest_run": "Our DFT code, r²SCAN+D3 relaxation (10 atoms, 48 k-points, 9 steps): 20 s on 4 vCPUs (Intel Xeon)"}, {"method": "r²SCAN+D4", "program": "our DFT code", "values": {"formation energy": -0.534}, "vCPU_hours": 0.14, "longest_run": "Our DFT code, r²SCAN+D4 single point (10 atoms, 48 k-points, spin-polarised): 15 s on 4 vCPUs (Intel Xeon Platinum 8488C)"}, {"method": "r²SCAN+rVV10", "program": "our DFT code", "values": {"formation energy": -0.531, "cohesive energy": 3.42}, "vCPU_hours": 0.096, "H100_GPU_hours": 0.00074, "longest_run": "Our DFT code, r²SCAN+rVV10 single point with band energies (10 atoms, 48 k-points, bands at 54 k-points): 19 s on 4 vCPUs (AMD EPYC 7R13)"}, {"method": "r²SCAN-L", "program": "VASP 6.6.1", "notes": ["In our tests this functional took one or more elements, which it isn't run on, to energies that seem too low by over 0.1 eV per atom. A compound could do the same."], "values": {"formation energy": -0.484}}, {"method": "SCAN", "program": "VASP 6.6.1", "values": {"formation energy": -0.511}}], "hybrid functionals": [{"method": "B3LYP", "program": "our DFT code", "caution": "Some of these results are doubtful; see the notes after them.", "values": {"formation energy": -0.475}, "vCPU_hours": 0.75, "longest_run": "Our DFT code, B3LYP relaxation (10 atoms, 30 k-points, 24 steps): 1.9 min on 16 vCPUs (AMD EPYC)", "notes_on_the_results": {"notes": ["Its relaxation moved far from the starting structure, so its bonding may differ from the real crystal's.", "Its layers, chains or molecules are all but unbound in this functional, so its volume probably depends on where the relaxation stopped."]}}, {"method": "HSE06", "program": "our DFT code", "values": {"formation energy": -0.511}, "vCPU_hours": 0.44, "longest_run": "Our DFT code, HSE06 relaxation (10 atoms, 30 k-points, 10 steps): 45 s on 16 vCPUs (AMD EPYC)"}, {"method": "HSE06", "program": "VASP 6.6.1", "values": {"formation energy": -0.501}}, {"method": "HSE06+D3", "program": "our DFT code", "values": {"formation energy": -0.534}, "vCPU_hours": 0.31, "H100_GPU_hours": 0.00074, "longest_run": "Our DFT code, HSE06+D3 relaxation (10 atoms, 30 k-points, 8 steps): 21 s on 16 vCPUs (AMD EPYC)"}, {"method": "HSEsol", "program": "our DFT code", "values": {"formation energy": -0.53}, "vCPU_hours": 0.88, "longest_run": "Our DFT code, HSEsol relaxation (10 atoms, 30 k-points, 6 steps): 2.3 min on 16 vCPUs (AMD EPYC)"}, {"method": "PBE0", "program": "our DFT code", "values": {"formation energy": -0.516}, "vCPU_hours": 0.48, "longest_run": "Our DFT code, PBE0 relaxation (10 atoms, 30 k-points, 10 steps): 47 s on 16 vCPUs (AMD EPYC)"}, {"method": "r²SCAN0", "program": "our DFT code", "values": {"formation energy": -0.586}, "vCPU_hours": 0.28, "longest_run": "Our DFT code, r²SCAN0 relaxation (10 atoms, 30 k-points, 6 steps): 30 s on 16 vCPUs (AMD EPYC)"}, {"method": "r²SCANh", "program": "our DFT code", "values": {"formation energy": -0.55}, "vCPU_hours": 0.23, "longest_run": "Our DFT code, r²SCANh relaxation (10 atoms, 30 k-points, 6 steps): 20 s on 16 vCPUs (AMD EPYC)"}]}, "without_a_value": [{"methods": ["AM05 in VASP"], "why": "It ran, and gave no value of this that we count. Its report says: Elemental S couldn't be calculated in AM05, so there is no formation energy."}], "notes_on_the_results": {"notes_on_several_methods": [{"methods": "all", "note": "Its formation energy is from hcp Zn (space group P6_3/mmc), black P (space group Cmce; measured enthalpies usually start from red P or else from white P, which lies higher) and orthorhombic S₈ (space group Fddd)."}]}}